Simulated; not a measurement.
{"step": "AlH(N(CH3)3)* → AlH* + N(CH3)3*", "face": "NiAl(100)", "about": "Part of a network of reactions for the thermal atomic layer deposition of NiAl on itself. The slab was cut from the crystal at rev-vdW-DF2's lattice (a = 2.881 Å), and is 8.6 Å thick, with its lowest 57% of atoms held and Al outermost. In rev-vdW-DF2 its surface energy is 26% above that of the lowest face that was tried, (110), at chemical potentials midway between those of the film's equilibria with its two neighbouring solids. In rev-vdW-DF2's tests of this slab with Cl, CO and an adatom, a finer k-mesh than the energies' moved an energy of adsorption by up to 0.02 eV (1.4%), a wider cell (where the site was the same) by 0.007 eV (0.4%), and more held layers by 0.03 eV (1.9%), where the percentages are of those energies' mean size.", "method": "Plane-wave PAW DFT in our DFT code. rev-vdW-DF2 made the structures and vibrations, from starts that learned potentials proposed, and r²SCAN+rVV10, optB88-vdW and RPBE are single points on those structures. optB88-vdW is close kin to rev-vdW-DF2, so their agreement shows little, and RPBE has no dispersion, so it binds large fragments too weakly. A star marks what is adsorbed. Each fragment is alone in its cell on a clean face, where a film that grows is crowded and rough. Energies are electronic, with no zero-point energy unless they say so. The slab is Al48Ni36, with its lowest 48 atoms held, in a cell of 1.00 nm² by 27.5 Å, with a dipole correction. Its k-mesh is 2×2 shifted for structures and 3×3 shifted for energies, which are extrapolated from a Gaussian smearing of 0.2 eV. Each energy had a search for lower electronic states. rev-vdW-DF2's also tested for a magnet, and the other methods have spin only where it found one. Wavenumbers are with the slab held still, so by the reduced mass the stretch of a bond to one of its atoms is too low, by up to about half where that atom is much the lighter. Reactants and products are each at their lowest found, and apart, from runs that aren't among those timed here. Atoms count as bonded within 1.22 times the sum of their covalent radii plus 0.1 Å, and hollows of different stacking aren't told apart.", "search": "The learned potential PET-MAD began 18 scans and 40 guesses with the bonds half made, and refined the lowest, which it also tried at 24 other places. Another learned potential climbed from 32 copies of the lowest tops. DFT tried 3 of the lowest paths, and a lower one may exist. Moves between sites and conformers are taken to be faster than the step. One calculator jumped between all these structures, which is the likely cause of any warning on its trajectory's energy.", "known_errors": ["Against 15 barriers of small molecules on Ru, Rh, Ir and NiAl, derived from measurements (three are those of functionals that match molecular beams, one of them RPBE), the mean absolute error was 0.41 eV (46% of the mean size) in rev-vdW-DF2, 0.50 (55%) in r²SCAN+rVV10, 0.35 (39%) in optB88-vdW and 0.16 (18%) in RPBE. On average rev-vdW-DF2 put the 7 from the gas 0.56 eV (77%) too low, the 5 splittings on the surface 0.29 eV (31%) too low and the 3 recombinations 0.28 eV (22%) too high. In rev-vdW-DF2, 29 differences between them of over 0.2 eV (0.87 on average) were 58% off, and 86% had the right sign. So rev-vdW-DF2 missed our pass mark (0.2 eV and 25%, with differences under 50% off and 85% right in sign). RPBE met it. Trends between faces are barely tested. No measured case had a halogen, a precursor or a large ligand, or was on Mo or a silicide.", "In all 26 whole reactions that were checked against tabulated enthalpies (of metal halides, carbonyls and RuO₄), all four methods put the way from the gaseous precursor to the film too far uphill, by a mean 1.6 to 1.9 eV a molecule (47% to 57% of the mean size). Their spread doesn't show this error, and how it's shared among the steps is unknown.", "A random 162 steps were searched again on PET-MAD alone, about three times as hard and from another seed. In rev-vdW-DF2 its top was over 0.1 eV lower (about 14% of a typical barrier) in 24, and that much higher in 11. Only 10 of the lower ones were converged saddles that lead to the products, and those were at most 0.5 eV lower.", "As a test of the program alone, VASP made r²SCAN+rVV10 single points on the same structures for 1099 steps of smaller fragments without spin. Its barriers differed from our DFT code's by a mean 0.004 eV (0.6% of their mean size), and by at most 0.03."], "outcome": "On the lowest proposed path DFT couldn't converge this step's saddle, so the barrier is only an estimate, which may be too high or too low. The top is no stationary point: DFT relaxed it with its reacting coordinates held where PET-MAD's path was highest, and with springs on any other bond within the adsorbate that was about to part. ", "reaction_energy_eV": {"rev-vdW-DF2": -0.08, "r²SCAN+rVV10": 0.05, "optB88-vdW": -0.13, "RPBE": 0.02, "range": "0.18 eV, of values near zero (0.18 eV without RPBE)", "signs": "differ"}, "in_rev-vdW-DF2": {"apart": {"AlH(N(CH3)3)*": "Al to 4 Al; H to 1 Al", "AlH*": "Al to 4 Al", "N(CH3)3*": "N to 1 Al"}, "at_the_top": {"bonds_to_the_slab_Å": {"Al1–Al(s)": [2.64, 2.65, 2.71, 2.75], "H15–Al(s)": [1.72]}, "own_bonds_Å": {"C2–N6": 1.46, "N6–C7": 1.46, "N6–C11": 1.46, "Al1–H15": 1.81}, "bader_charge_e": -0.54, "bader_charges_e": {"Al1": 0.36, "C2": 0.33, "N6": -0.97, "C7": 0.33, "C11": 0.33}, "work_function_eV": {"clean": 4.22, "with_it": 3.74}, "largest_move_of_a_slab_atom_Å": 0.12, "wavenumbers_cm-1": "26i 36 45 61 94 96 187 189 204 254 269 280 369 413 418 494 816 1017 1024 1026 1032 1075 1077 1162 1253 1258 1273 1383 1386 1416 1417 1423 1426 1438 1447 1452 2818 2823 2833 2938 2941 2943 2987 2989 2999", "structure_Å": "Al1 0.00 0.00 1.75; C2 -3.16 0.99 3.74; H3 -3.88 1.28 2.96; H4 -2.30 1.68 3.69; H5 -3.66 1.12 4.73; N6 -2.72 -0.38 3.53; C7 -1.76 -0.79 4.54; H8 -2.20 -0.79 5.56; H9 -1.40 -1.80 4.32; H10 -0.90 -0.10 4.54; C11 -3.85 -1.29 3.48; H12 -4.40 -1.33 4.45; H13 -4.56 -0.98 2.70; H14 -3.50 -2.31 3.25; H15 1.77 0.36 1.68; Al(s) -2.00 -0.39 -0.04; Al(s) -0.41 2.03 0.09; Al(s) 2.08 0.42 -0.01; Al(s) 0.39 -2.01 0.08"}}, "run_times": ["a search for a fragment's poses with the learned potential PET-MAD (99 atoms): 640 s on 16 vCPUs (AMD EPYC).", "a search for a step's saddles with the learned potential PET-MAD (99 atoms): 1,549 s on 16 vCPUs (AMD EPYC).", "rev-vdW-DF2 search for a saddle and its ends in our DFT code, with the learned potential PET-MAD choosing the steps (99 atoms): 3,254 s on 16 vCPUs (Intel Xeon).", "rev-vdW-DF2 relaxation of a slab in our DFT code (84 atoms): 53 s on 16 vCPUs (Intel Xeon).", "rev-vdW-DF2 single point on a slab in our DFT code, with a search for lower electronic states, 3 runs (84 to 99 atoms): 37 to 516 s each on 16 vCPUs (AMD EPYC, Intel Xeon).", "r²SCAN+rVV10 single point on a slab in our DFT code, with a search for lower electronic states, 2 runs (84 to 99 atoms): 130 to 253 s each on 16 vCPUs (AMD EPYC, Intel Xeon).", "optB88-vdW single point on a slab in our DFT code, with a search for lower electronic states, 2 runs (84 to 99 atoms): 51 to 73 s each on 16 vCPUs (AMD EPYC, Intel Xeon).", "RPBE single point on a slab in our DFT code, with a search for lower electronic states, 2 runs (84 to 99 atoms): 39 to 44 s each on 16 vCPUs (AMD EPYC, Intel Xeon).", "searches for saddles and their ends with a learned potential, and not DFT (99 atoms): 41 s on one shared H100.", "rev-vdW-DF2 force constants of an adsorbate by finite differences in our DFT code, 3 runs (99 atoms): 418 to 633 s each on 16 vCPUs (AMD EPYC, Intel Xeon)."]}